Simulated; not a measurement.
{"formula": "Sn3Se2I2", "space_group": "C2/m", "property": "band gap", "method": {"name": "HSE06, without phonons or spin–orbit coupling, but for the values that name the coupling", "program": "dft", "known_error": "In our tests on 27 semiconductors to which it gave under 1 eV, HSE06 missed the measured gap by 0.2 eV on average."}, "notes": ["The change that spin–orbit coupling makes to the gap is from HSE06 made self-consistent with it.", "In our tests on 16 gaps under 4 eV, HSE06 with the coupling was 0.2 eV narrower than measured on average, and it can be 1 eV narrower in an ionic crystal.", "Coordinates of k are in the reciprocal axes of the conventional cell."], "values": {"band_gap_eV": 0.88, "gap_type": "direct", "valence_top_at": "zone-boundary point k = (1, 0, 0)", "conduction_bottom_at": "zone-boundary point k = (1, 0, 0)", "least_direct_gap_eV": 0.88, "band_gap_with_spin_orbit_eV": 0.79, "least_direct_gap_with_spin_orbit_eV": 0.79}, "structure": {"cell": {"a": 14.021, "b": 4.296, "c": 8.034, "beta": 98.71}, "sites": [["Sn", "2a", 0, 0, 0], ["Sn", "4i", 0.2465, 0, 0.7815], ["Se", "4i", 0.3678, 0, 0.0893], ["I", "4i", 0.1127, 0, 0.3682]], "relaxed_in": "r²SCAN+rVV10", "starting_structure": "a calculated one from the Alexandria database"}, "ground_state": {"method": "r²SCAN+rVV10", "program": "dft", "energy_above_hull_meV_per_atom": 44, "band_gap_eV": 0.68, "band_gap_with_spin_orbit_eV": 0.6, "magnetic_order": "none"}, "run_times": {"this_property": ["HSE06 single point with band energies, 2 runs (7 atoms): 16 s (16 k-points, bands at 1 k-point) and 40 s (80 k-points, bands at 6 k-points) on 16 vCPUs.", "HSE06+SOC single point with band energies (7 atoms, 16 k-points, bands at 1 k-point): 63 s on 16 vCPUs (AMD EPYC).", "Together these used 32 vCPU-minutes."]}}